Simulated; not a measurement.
{"formula": "CaSO4", "space_group": "Pnma", "property": "phonon spectrum", "method": {"name": "harmonic phonons by finite displacements in r²SCAN", "program": "Our DFT code for the forces and phonopy 4.13 for the interpolation, with our own scripts for the force constants and sums", "known_error": "In our tests of r²SCAN, 11 of 136 crystals with a measured structure had an imaginary mode, and in 7 crystals whose lowest mode was at 20i to 73i cm⁻¹, VASP's lay within 9 cm⁻¹ of it."}, "notes": ["The force constants are from frozen waves at 8 distinct wavevectors, on a superlattice that is at least 10 Å across.", "The LO–TO splitting is from Born charges and ε∞ found by perturbation theory in our DFT code with r²SCAN.", "The optical frequencies at Γ are without the shift of the longitudinal modes.", "The zone's boundary is listed only where a wave doubles the cell.", "The dispersion's lines are in the reciprocal axes of the conventional cell, and run from Γ up to the wave that doubles the primitive cell. A point with * is interpolated, which is least sure for the lowest branches, and can make a real mode imaginary. At ζ = 0 the longitudinal modes have their shift for that direction.", "A negative frequency is an imaginary one.", "Wavevectors q are in the reciprocal axes of the conventional cell.", "The remaining notes are on the crystal's structure and ground state.", "The gap in r²SCAN is typically 20 to 30% too narrow, by our tests."], "caution": "Some of these results are doubtful; see the notes after them.", "values": {"has_imaginary_modes": true, "most_imaginary_frequency_cm-1": -98, "most_imaginary_at": "Γ", "highest_frequency_cm-1": 1274, "optical_frequencies_at_gamma_cm-1": [-98, -43, 38, 46, 76, 102, 113, 122, 128, 131, 136, 139, 151, 155, 158, 160, 162, 167, 177, 180, 188, 190, 200, 204, 209, 212, 213, 228, 233, 234, 248, 258, 292, 436, 437, 454, 454, 463, 468, 472, 491, 583, 590, 594, 601, 607, 615, 616, 620, 636, 636, 661, 662, 992, 995, 998, 1003, 1064, 1064, 1093, 1094, 1103, 1113, 1135, 1157, 1158, 1186, 1195, 1249], "highest_longitudinal_frequency_at_gamma_cm-1": 1274, "frequencies_at_zone_boundary_cm-1": {"q = (1/2, 0, 0)": [-73, -73, 37, 37, 68, 68, 82, 82, 90, 90, 116, 116, 129, 129, 150, 150, 160, 160, 167, 167, 172, 172, 174, 174, 203, 203, 207, 207, 213, 213, 224, 224, 233, 233, 327, 327, 436, 436, 458, 458, 460, 460, 482, 482, 587, 587, 596, 596, 612, 612, 617, 617, 651, 651, 662, 662, 992, 992, 1001, 1001, 1064, 1064, 1093, 1093, 1112, 1112, 1141, 1141, 1175, 1175, 1264, 1264], "q = (0, 0, 1/2)": [-60, -60, 16, 16, 57, 57, 80, 80, 109, 109, 124, 124, 136, 136, 148, 148, 151, 151, 171, 171, 180, 180, 187, 187, 198, 198, 201, 201, 214, 214, 237, 237, 244, 244, 293, 293, 432, 432, 455, 455, 463, 463, 484, 484, 590, 590, 603, 603, 614, 614, 614, 614, 635, 635, 663, 663, 996, 996, 999, 999, 1068, 1068, 1089, 1089, 1112, 1112, 1164, 1164, 1185, 1185, 1232, 1232], "q = (1/2, 0, 1/2)": [-32, -32, -2, -2, 79, 79, 82, 82, 107, 107, 117, 117, 129, 129, 145, 145, 163, 163, 164, 164, 170, 170, 173, 173, 206, 206, 212, 212, 222, 222, 234, 234, 253, 253, 273, 273, 431, 431, 458, 458, 461, 461, 482, 482, 590, 590, 600, 600, 613, 613, 614, 614, 654, 654, 658, 658, 996, 996, 998, 998, 1068, 1068, 1089, 1089, 1121, 1121, 1140, 1140, 1173, 1173, 1253, 1253], "q = (0, 1/2, 1/2)": [18, 18, 32, 32, 90, 90, 110, 110, 126, 126, 143, 143, 152, 152, 154, 154, 159, 159, 169, 169, 174, 174, 198, 198, 202, 202, 210, 210, 226, 226, 232, 232, 239, 239, 272, 272, 441, 441, 444, 444, 461, 461, 487, 487, 590, 590, 597, 597, 612, 612, 621, 621, 637, 637, 658, 658, 992, 992, 993, 993, 1089, 1089, 1097, 1097, 1109, 1109, 1177, 1177, 1179, 1179, 1210, 1210], "q = (0, 1/2, 0)": [61, 61, 83, 83, 88, 88, 104, 104, 107, 107, 131, 131, 132, 132, 155, 155, 163, 163, 172, 172, 186, 186, 200, 200, 205, 205, 210, 210, 215, 215, 227, 227, 247, 247, 253, 253, 441, 441, 446, 446, 461, 461, 489, 489, 592, 592, 599, 599, 615, 615, 619, 619, 635, 635, 657, 657, 993, 993, 993, 993, 1096, 1096, 1096, 1096, 1136, 1136, 1159, 1159, 1173, 1173, 1211, 1211], "q = (1/2, 1/2, 0)": [68, 68, 68, 68, 96, 96, 96, 96, 125, 125, 125, 125, 142, 142, 142, 142, 165, 165, 165, 165, 193, 193, 193, 193, 211, 211, 211, 211, 220, 220, 220, 220, 245, 245, 245, 245, 442, 442, 442, 442, 475, 475, 475, 475, 593, 593, 593, 593, 617, 617, 617, 617, 649, 649, 649, 649, 993, 993, 993, 993, 1101, 1101, 1101, 1101, 1132, 1132, 1132, 1132, 1203, 1203, 1203, 1203], "q = (1/2, 1/2, 1/2)": [72, 72, 72, 72, 106, 106, 106, 106, 121, 121, 121, 121, 148, 148, 148, 148, 165, 165, 165, 165, 181, 181, 181, 181, 211, 211, 211, 211, 223, 223, 223, 223, 254, 254, 254, 254, 442, 442, 442, 442, 474, 474, 474, 474, 592, 592, 592, 592, 617, 617, 617, 617, 650, 650, 650, 650, 992, 992, 992, 992, 1089, 1089, 1089, 1089, 1141, 1141, 1141, 1141, 1202, 1202, 1202, 1202]}, "dispersion_cm-1": {"(ζ, 0, 0)": {"ζ = 0": [-98, -43, 0, 0, 0, 38, 46, 76, 102, 113, 122, 128, 131, 136, 139, 151, 155, 158, 162, 167, 177, 181, 183, 188, 190, 200, 204, 209, 212, 213, 228, 233, 234, 248, 292, 343, 436, 437, 454, 454, 463, 468, 472, 491, 583, 590, 594, 601, 607, 615, 616, 620, 636, 660, 661, 662, 992, 995, 998, 1003, 1064, 1064, 1093, 1094, 1103, 1113, 1135, 1157, 1158, 1195, 1249, 1274], "ζ = 1/4*": [-91, -55, 27, 35, 38, 61, 67, 80, 97, 98, 110, 120, 128, 136, 148, 151, 160, 163, 164, 166, 172, 174, 183, 193, 193, 196, 205, 210, 217, 217, 219, 224, 231, 244, 307, 339, 436, 437, 455, 455, 462, 465, 475, 488, 584, 589, 595, 599, 608, 615, 615, 619, 641, 658, 661, 663, 992, 994, 999, 1003, 1064, 1064, 1093, 1094, 1107, 1113, 1136, 1152, 1164, 1188, 1255, 1272], "ζ = 1/2": [-73, -73, 37, 37, 68, 68, 82, 82, 90, 90, 116, 116, 129, 129, 150, 150, 160, 160, 167, 167, 172, 172, 174, 174, 203, 203, 207, 207, 213, 213, 224, 224, 233, 233, 327, 327, 436, 436, 458, 458, 460, 460, 482, 482, 587, 587, 596, 596, 612, 612, 617, 617, 651, 651, 662, 662, 992, 992, 1001, 1001, 1064, 1064, 1093, 1093, 1112, 1112, 1141, 1141, 1175, 1175, 1264, 1264]}, "(0, ζ, 0)": {"ζ = 0": [-98, -43, 0, 0, 0, 38, 76, 102, 106, 113, 122, 128, 131, 136, 139, 151, 155, 158, 160, 167, 177, 181, 188, 190, 200, 204, 209, 212, 213, 228, 233, 234, 242, 258, 283, 292, 436, 437, 454, 454, 463, 468, 472, 491, 583, 594, 601, 606, 607, 615, 616, 620, 636, 636, 661, 662, 991, 995, 998, 1003, 1064, 1093, 1094, 1103, 1113, 1135, 1157, 1158, 1176, 1186, 1195, 1249], "ζ = 1/4*": [-48, 38, 44, 51, 80, 80, 87, 93, 109, 117, 121, 125, 131, 142, 143, 146, 160, 170, 174, 181, 184, 187, 191, 193, 197, 199, 201, 201, 218, 222, 224, 238, 244, 256, 268, 269, 437, 438, 449, 454, 461, 468, 475, 492, 587, 594, 600, 601, 614, 614, 615, 620, 635, 636, 659, 659, 991, 993, 995, 999, 1078, 1095, 1099, 1101, 1117, 1144, 1156, 1158, 1176, 1180, 1193, 1237], "ζ = 1/2": [61, 61, 83, 83, 88, 88, 104, 104, 107, 107, 131, 131, 132, 132, 155, 155, 163, 163, 172, 172, 186, 186, 200, 200, 205, 205, 210, 210, 215, 215, 227, 227, 247, 247, 253, 253, 441, 441, 446, 446, 461, 461, 489, 489, 592, 592, 599, 599, 615, 615, 619, 619, 635, 635, 657, 657, 993, 993, 993, 993, 1096, 1096, 1096, 1096, 1136, 1136, 1159, 1159, 1173, 1173, 1211, 1211]}, "(0, 0, ζ)": {"ζ = 0": [-98, -43, 0, 0, 0, 38, 46, 76, 102, 113, 122, 128, 131, 139, 151, 155, 158, 160, 162, 162, 167, 177, 188, 190, 195, 200, 204, 209, 212, 213, 228, 233, 248, 258, 292, 314, 436, 437, 454, 454, 463, 468, 472, 491, 583, 590, 601, 607, 609, 615, 616, 620, 636, 636, 661, 662, 991, 997, 998, 1003, 1064, 1064, 1093, 1094, 1103, 1135, 1157, 1158, 1186, 1195, 1196, 1259], "ζ = 1/4*": [-88, -39, 19, 27, 36, 47, 61, 92, 94, 107, 120, 129, 131, 140, 146, 146, 157, 164, 172, 173, 173, 175, 188, 191, 195, 198, 199, 206, 211, 213, 224, 242, 247, 250, 291, 307, 434, 435, 454, 458, 459, 467, 477, 489, 585, 591, 602, 605, 611, 614, 615, 618, 635, 636, 662, 663, 993, 997, 998, 1002, 1066, 1066, 1091, 1092, 1105, 1124, 1160, 1165, 1179, 1194, 1210, 1251], "ζ = 1/2": [-60, -60, 16, 16, 57, 57, 80, 80, 109, 109, 124, 124, 136, 136, 148, 148, 151, 151, 171, 171, 180, 180, 187, 187, 198, 198, 201, 201, 214, 214, 237, 237, 244, 244, 293, 293, 432, 432, 455, 455, 463, 463, 484, 484, 590, 590, 603, 603, 614, 614, 614, 614, 635, 635, 663, 663, 996, 996, 999, 999, 1068, 1068, 1089, 1089, 1112, 1112, 1164, 1164, 1185, 1185, 1232, 1232]}}, "density_of_states": {"bin_width_cm-1": 100, "percent_of_modes": [10, 24, 15, 0, 11, 5, 12, 0, 0, 5, 5, 9, 3], "percent_imaginary": 1.0}, "mean_frequency_cm-1": null, "zero_point_energy_meV_per_atom": null, "vibrational_entropy_J_per_K_mol_atoms": null, "isochoric_heat_capacity_J_per_K_mol_atoms": null}, "measured": ["Measured on CaSO4 (Cmcm): highest zone-centre phonon 1160 cm⁻¹ (Raman)."], "structure": {"cell": {"a": 7.811, "b": 5.3, "c": 6.826}, "sites": [["Ca", "4c", 0.1924, 0.25, 0.1786], ["S", "4c", 0.0529, 0.25, 0.6772], ["O", "4c", 0.1991, 0.25, 0.54], ["O", "4c", 0.3884, 0.25, 0.9251], ["O", "8d", 0.0637, 0.0208, 0.8029]], "relaxed_in": "r²SCAN", "starting_structure": "a calculated one from the Materials Project"}, "ground_state": {"method": "r²SCAN", "program": "our DFT code", "energy_above_hull_meV_per_atom": 44, "magnetic_order": "none"}, "notes_on_the_results": {"notes": ["There are imaginary modes at 4 of the 8 wavevectors that were calculated. The lowest calculated mode is 98i cm⁻¹ at Γ. It has 59% of its kinetic energy on O and 41% on Ca. O moves furthest. So the crystal would distort at 0 K, unless zero-point motion prevents it. Heat can make such a structure stable, which harmonic phonons can't show.", "The sums over the modes don't count as values, since they need every mode to be real. With every imaginary mode, which is 1.0% of all, taken as a real one of the same size, the sums over the zone give a mean frequency of 480 cm⁻¹, a zero-point energy of 89.2 meV per atom, and at 298 K an entropy of 19.7 and a heat capacity of 16.5 J/(K·mol of atoms). The lowest gap in the spectrum runs from 343 to 431 cm⁻¹.", "The remaining notes are on the crystal's structure and ground state.", "The crystal lies 44 meV per atom above another structure of this formula, a measured one (COD 9017811) in space group Cmcm."]}, "run_times": {"this_property": ["Our DFT code, r²SCAN single point (24 atoms, 64 k-points): 17 s on 4 vCPUs (AMD EPYC).", "Our DFT code, r²SCAN single point, 93 runs: from 9 s (24 atoms, 64 k-points) to 29 s (48 atoms, 32 k-points) on 16 vCPUs, summing to 32 min.", "Our DFT code, r²SCAN DFPT permittivity and Born charges with their ground state (24 atoms, 36 k-points, further k-points of its own for the field's response): 16 s on 16 vCPUs (AMD EPYC).", "phonopy, phonon spectrum and thermal properties from given force constants (24 atoms): 5 s on 4 vCPUs (AMD EPYC).", "phonopy, phonon density of states from given force constants (24 atoms): 2 s on 4 vCPUs (AMD EPYC).", "phonopy, phonon dispersion from given force constants (24 atoms): 2 s on 4 vCPUs (AMD EPYC).", "Together these used 8.5 vCPU-hours."]}}